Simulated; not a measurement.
{"fragment": "AlH(CH3)", "formula": "AlCH4", "covered_by": "O*, 18 in the cell, or 16.7 a nm²", "face": "RuAl(100)", "about": "Part of a network of reactions for the thermal atomic layer deposition of RuAl on itself. The slab was cut from the crystal at rev-vdW-DF2's lattice (a = 2.993 Å), and is 8.8 Å thick, with its lowest 57% of atoms held and Al outermost. In rev-vdW-DF2 it had the lowest surface energy of 8 endings of 5 low-index faces that aren't polar, each in its smallest cell, at chemical potentials midway between those of the film's equilibria with its two neighbouring solids. In rev-vdW-DF2's tests of this slab with Cl, CO and an adatom, a finer k-mesh than the energies' moved an energy of adsorption by up to 0.02 eV (0.9%), a wider cell (where the site was the same) by 0.02 eV (0.9%), and more held layers by 0.02 eV (1.2%), where the percentages are of those energies' mean size.", "method": "Plane-wave PAW DFT in our DFT code. rev-vdW-DF2 made the structures and vibrations, from starts that learned potentials proposed, and r²SCAN+rVV10, optB88-vdW and RPBE are single points on those structures. optB88-vdW is close kin to rev-vdW-DF2, so their agreement shows little. RPBE has no dispersion, so it binds large fragments too weakly, to the slab and to each other. A star marks what is adsorbed. Energies are electronic, with no zero-point energy unless they say so. PET-MAD ran with D3 dispersion. The slab is Al48Ru36, with its lowest 48 atoms held, in a cell of 1.07 nm² by 27.5 Å, with a dipole correction. Its k-mesh is 2×2 shifted for structures and 3×3 for energies, which are extrapolated from a Gaussian smearing of 0.2 eV. Each energy had a search for lower electronic states. rev-vdW-DF2's also tested for a magnet, and the other methods have spin only where it found one. In a bond or a structure the slab's atoms are marked (s) and the layer's (l), and z is from the slab's highest atom under the layer alone. Atoms count as bonded within 1.22 times the sum of their covalent radii plus 0.1 Å, and hollows of different stacking aren't told apart. Wavenumbers are with the slab held still, so by the reduced mass the stretch of a bond to one of its atoms is too low, by up to about half where that atom is much the lighter. The layer is held still too, so the stretch of a heavy atom's bond to one of its light atoms can be several times too low. The layer's copies are spectators, and whatever the equation names is added to them. Every structure has that same count, which stay whole on the slab but are arranged anew, and its energy is taken against the layer alone, as its own search arranged it, which needn't be the lowest way. What is added can squeeze the spectators into the rest of a small cell, which can cost more than on a wide face at this coverage. Only a metal atom that is added, bare or in a complex, may bond to spectators, and not if one of its ligands is their like. Any other bond to one counts as another species, and so as another step. Whether such a layer would form, or last at a process's temperature, isn't tested here.", "the_layer_alone_in_rev-vdW-DF2": {"copies_by_their_bonds": {"O to 2 Al and 2 Ru": 6, "O to 2 Al": 6, "O to 3 Al and 1 Ru": 6}, "copies_under_a_slab_atom": 6, "it_rebuilds_the_face": "It moves atoms of the slab by up to about 1.1 Å."}, "known_errors": ["Against 9 binding energies of H, O and small molecules on Ru, Rh and Ir, derived from measurements, the mean absolute error was 0.33 eV (29% of the mean size) in rev-vdW-DF2, 0.49 (43%) in r²SCAN+rVV10, 0.33 (29%) in optB88-vdW and 0.29 (25%) in RPBE. In rev-vdW-DF2, all of them were too strong. RPBE's error is mostly that of NH₃ and two alkanes, which it binds too weakly or not at all. In rev-vdW-DF2, 7 differences between them of over 0.2 eV (0.61 on average) were 25% off, and 100% had the right sign. So rev-vdW-DF2 missed our pass mark (0.2 eV and 25%, with differences under 50% off and 85% right in sign). Trends between faces are barely tested. No measured case had a halogen, a precursor or a large ligand, or was on Mo or a compound.", "In all 26 whole reactions that were checked against tabulated enthalpies (of metal halides, carbonyls and RuO₄), all four methods put the way from the gaseous precursor to the film too far uphill, by a mean 1.6 to 1.9 eV a molecule (47% to 57% of the mean size). Their spread doesn't show this error, and how it's shared among the steps is unknown.", "That check is of clean faces. Among spectators only two values were checked, water's binding among O on Ru and CO's barrier to burning among O on Rh (with 0.44 of a layer, against the measured 0.5), and the mean absolute error was 0.18 eV (20% of the mean size) in rev-vdW-DF2, 0.33 (37%) in r²SCAN+rVV10, 0.18 (21%) in optB88-vdW and 0.27 (30%) in RPBE. These are too few for a pass.", "A lower arrangement may exist. A fragment that is no step's reactant has seldom had such a start.", "Of 161 random states and tops on covered faces, a search twice as long from another seed found one lower by over 0.1 eV for 29 (18%), by 1.12 eV at most, and only a higher one for 25. It found one for 1 of the 2 that had none.", "In 14 random cases with no spin in the narrower cells, VASP's r²SCAN+rVV10 gave the saddles' heights over their two ends within 0.008 eV of this program's on average (1.0% of their mean size), and 0.04 eV at worst."], "search": "The learned potential PET-MAD relaxed 124 starts, and then 144 changes to the lowest. Some were set aside, as two spectators came within bonding distance (49 starts); one of the slab's atoms left its site (39 starts); it bonded to a spectator (3 starts); it broke up (2 starts). Another learned potential relaxed the lowest again. DFT relaxed 4 of the proposed structures.", "reaction": "Al(solid) + CH4(g) → AlH(CH3)*", "its_energy_eV": {"covered": {"rev-vdW-DF2": -2.6, "r²SCAN+rVV10": -2.84, "optB88-vdW": -2.83, "RPBE": -1.91, "range": "0.93 eV, 37% of their mean size (0.24 eV without RPBE)", "signs": "agree"}, "clean": {"rev-vdW-DF2": 0.2, "r²SCAN+rVV10": 0.22, "optB88-vdW": 0.05, "RPBE": 0.54}}, "rise_from_the_clean_face_eV": {"rev-vdW-DF2": -2.79, "r²SCAN+rVV10": -3.06, "optB88-vdW": -2.88, "RPBE": -2.45, "range": "0.61 eV, 22% of their mean size (0.27 eV without RPBE)", "signs": "agree"}, "in_rev-vdW-DF2": {"bonded": "Al to 2 Al; Al to a spectator's O (×2)", "bonded_on_the_clean_face": "Al to 4 Al and 1 Ru; H to 1 Al", "bonds_to_the_slab_Å": {"Al1–Al(s)": [3.15, 3.16]}, "own_bonds_Å": {"Al1–C2": 1.97, "C2–H3": 1.11, "C2–H4": 1.1, "C2–H5": 1.1, "Al1–H6": 1.59}, "bader_charge_e": 0.9, "bader_charges_e": {"Al1": 2.37, "C2": -0.73, "H3": -0.02, "H4": -0.0, "H5": 0.01, "H6": -0.73}, "work_function_eV": {"the_layer_alone": 6.14, "with_it": 5.8}, "wavenumbers_cm-1": "64 103 120 198 328 350 531 562 626 668 704 1211 1391 1403 1861 2904 2965 2997", "to_the_nearest_spectators_Å": ["Al1–O(l) 1.84", "Al1–O(l) 1.86", "H3–O(l) 2.91"], "structure_Å": "Al1 0.00 0.00 2.23; C2 -0.91 1.46 3.18; H3 -1.58 2.10 2.57; H4 -0.17 2.14 3.64; H5 -1.54 1.08 4.00; H6 1.02 -1.06 2.85; Al(s) -2.68 -0.01 0.59; Al(s) -0.27 2.08 -0.14; O(l) 0.71 0.81 0.74; O(l) -1.32 -0.92 1.30; O(l) -1.29 3.60 0.10"}, "notes": ["AlH(CH3)* is bound differently on the clean face (Al to 4 Al and 1 Ru; H to 1 Al), so the two faces' values are of unlike states."], "doubts": ["Some of these results are doubtful; see the notes after them."], "notes_on_the_results": {"doubts": ["AlH(CH3)*, with the layer, moves an atom of the slab by about 1.5 Å, so it doesn't simply lie on the face as that was cut.", "In rev-vdW-DF2 2 of 4 starts of AlH(CH3)* didn't stay as they were. The lowest of those moved an atom of the surface by 2.5 Å, 0.18 eV below the given state, which may be short-lived."]}, "run_times": ["a search for a fragment's layers with the learned potential PET-MAD (109 atoms): 3,048 s on 16 vCPUs (AMD EPYC).", "anneals by molecular dynamics, and relaxations with a learned potential, and not DFT (102 atoms): 70 s on one shared H100.", "relaxations with a learned potential, and not DFT, 2 runs (102 to 108 atoms): 1 to 2 s each on one shared H100.", "rev-vdW-DF2 relaxation of a slab in our DFT code, 6 runs (102 to 108 atoms): 47 to 266 s each on 16 vCPUs (AMD EPYC).", "rev-vdW-DF2 single point on a slab in our DFT code, with a search for lower electronic states, 6 runs (102 to 108 atoms): 36 to 1,089 s each on 16 vCPUs (AMD EPYC, Intel Xeon).", "a search for a fragment's poses with the learned potential PET-MAD (90 atoms): 151 s on 16 vCPUs (AMD EPYC).", "a search for a fragment's poses among spectators with the learned potential PET-MAD (108 atoms): 1,854 s on 16 vCPUs (Intel Xeon).", "r²SCAN+rVV10 single point on a slab in our DFT code, with a search for lower electronic states, 3 runs (102 to 108 atoms): 122 to 321 s each on 16 vCPUs (AMD EPYC, Intel Xeon).", "optB88-vdW single point on a slab in our DFT code, with a search for lower electronic states, 3 runs (102 to 108 atoms): 43 to 106 s each on 16 vCPUs (AMD EPYC, Intel Xeon).", "RPBE single point on a slab in our DFT code, with a search for lower electronic states, 3 runs (102 to 108 atoms): 56 to 70 s each on 16 vCPUs (AMD EPYC, Intel Xeon).", "rev-vdW-DF2 force constants of an adsorbate by finite differences in our DFT code (108 atoms): 1,023 s on 16 vCPUs (Intel Xeon)."]}